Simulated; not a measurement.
{"formula": "Fe2CoRuP2", "space_group": "Pmc2_1", "property": "Mössbauer parameters", "of": {"nucleus": "99Ru"}, "method": {"name": "r²SCAN", "program": "dft", "known_error": "In our tests its isomer shifts missed 11 measured ones by 0.06 mm/s on average, of a range of 1.9."}, "notes": ["The parameters are for atoms at rest. Velocities are for the γ ray of 89.4 keV. The coupling is eQVzz, for the excited level's tabulated quadrupole moment Q of +231 mb (Stone, IAEA, INDC(NDS)-0833, 2021).", "The hyperfine field rests on the calculated magnetic order, leaves out its orbital and dipolar parts, which can be as large, and isn't given as a value. In our tests on two oxides, with parallel spins, it was 0.9 and 2.9 times the measured one.", "The isomer shift is against Ru metal, from the density at the nucleus by a straight line that is fitted to the measured shifts of 11 sites. Four of those are complex ions, which we calculated in salts of our own choice. We haven't compared this nucleus's calculated couplings with measured ones.", "The gradients are those of the magnetic state, whose order, uneven filling of the orbitals or slight distortion can give a site a gradient or an asymmetry that the structure's symmetry forbids.", "The gradient at Ru depends on how its open d shell is filled, which spin–orbit coupling, left out here, can change. In our tests on four salts of Fe with nearly degenerate d orbitals, the splittings were mostly 1.6 to 3 times too large.", "The remaining notes are on the crystal's structure and ground state.", "r²SCAN puts the magnetic metals Cr, Fe and Co too low in energy beside many of their compounds, so one that has been made can seem unstable, most of all where that element is among its competing phases.", "r²SCAN can give a metal moments that are too large, or that the real one lacks, and can choose the wrong order."], "values": {"sites": {"Ru": {"isomer_shift_mm_per_s": -0.61, "quadrupole_coupling_mm_per_s": 0.39, "Vzz_1e21_V_per_m2": 5.08, "asymmetry": 0.6, "Vzz_axis": "at 70° to its shortest bond (to P)", "contact_hyperfine_field_T": null}}}, "structure": {"cell": {"a": 3.571, "b": 6.541, "c": 5.8}, "sites": [["Fe", "2a", 0, 0.0784, 0], ["Fe", "2b", 0.5, 0.1816, 0.3361], ["Co", "2a", 0, 0.315, 0.6204], ["Ru", "2b", 0.5, 0.4132, 0.9499], ["P", "2a", 0, 0.3689, 0.2438], ["P", "2b", 0.5, 0.1292, 0.7091]], "relaxed_in": "r²SCAN", "starting_structure": "a calculated one from the Open Quantum Materials Database"}, "ground_state": {"method": "r²SCAN", "program": "dft", "energy_above_hull_meV_per_atom": 18, "magnetic_order": "ferromagnetic"}, "notes_on_the_results": {"notes": ["At Ru the calculation gives a contact hyperfine field of −21.9 T, counted as positive along the crystal's net spin moment.", "By Löwdin's projections, Ru's d orbitals hold 7.51 electrons, and dxy + dx²−y² − (dxz + dyz)/2 − dz² is +0.12, with z along the axis of Vzz. These counts move charge from anions to cations, so they compare only between sites with like neighbours, and to about 0.03 electron. A positive imbalance makes Vzz more positive, but uneven p orbitals, which aren't counted, often outweigh it."]}, "run_times": {"this_property": ["r²SCAN single point with electric field gradients, 2 runs (12 atoms, spin-polarised): 87 s (660 k-points) and 2.6 min (1,344 k-points) on 16 vCPUs (AMD EPYC).", "r²SCAN single point (12 atoms, 672 k-points, spin-polarised): 2.3 min on 16 vCPUs (AMD EPYC).", "Together these used 1.7 vCPU-hours."]}}